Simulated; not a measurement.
{"film": "amorphous In–Ga oxide (In:Ga = 1:5)", "defect": "an oxygen vacancy", "method": "Plane-wave PAW DFT in VASP 6.6.1, with the potentials In_d, Ga_d_GW, Zn, O and H, at 450 eV, in a periodic amorphous cell of about 72 metal atoms, made self-consistent at the one k-point (¼, ¼, ¼). Each run begins with a rough one in PBEsol, which in a charged cell gives a BRMIX warning, as it starts from neutral atoms. Every run is a single point at a structure that r²SCAN relaxed in our DFT code, in a cell that a learned potential had quenched. A defect's structure is a minimum from a search about one site. It needn't be the lowest there, nor its charge the stable one. The cell has one defect for about 100 O, and a uniform background cancels any charge. Its O are matched to the perfect film's by the least movement, which also names any vacant site, and a distance from the defect is from the nearest of that site and its H. r²SCAN and LAK are meta-GGAs, and HSE06 is a screened hybrid. A shift is a core electron's binding energy, as XPS sees it, less its element's mean in the perfect cell. An initial-state shift has no hole, and is that of the depth of r²SCAN's 1s level, for the metals too. A shift with the hole comes from the cost in total energy of taking an electron from one atom's O 1s, In 3d, Ga 2p or Zn 2p shell and out of the cell, while the valence electrons relax, without spin, and the atoms and the other core electrons are held. That cost less the 1s level's depth is set against its mean over eight O, or two atoms of that metal, drawn at random from the perfect cell, and the difference is added to the initial-state shift. A defect's cell is aligned with the perfect one on the levels of the half of the atoms that lie furthest from the defect. The atoms described are any hydroxyl's O, the nearest metal to any H on metal and, where electrons are trapped, the nearby metal or pair of metals whose spheres gain most s electrons in r²SCAN. Beside an H, those must also match the metals that hold the electrons in our DFT code. If that leaves no O or no metal, the most changed one is added, which is that within 4 Å whose 1s level the defect moves most, up or down. In, Ga and Zn count as bonded to O within 2.65, 2.35 and 2.5 Å, and to H within 2.45, 2.2 and 2.25, and H to O within 1.3.", "film's_making": "The film is modelled by 8 cubic, periodic and stoichiometric cells of 180 atoms, with no surface and no hydrogen of their own. A learned potential cooled each from a melt, at 10 K/ps from 1,900 to 700 K, at no pressure. r²SCAN relaxed the cells to zero pressure, though a cube keeps a shear stress of about 1 GPa, and aged them: it put a vacancy (neutral, and +2) or a proton at each O, or a hydride beside each metal atom, relaxed, undid that and relaxed again, and kept any form that was over 0.04 eV lower with no O–O or metal–metal bond. A wider search can still find lower ones. A sputtered or ALD film isn't made so, and its structure may differ.", "known_errors": "An initial-state shift can have the wrong sign beside a defect: in our first 450 or so defects, r²SCAN's hole added 0.4 to 1.0 eV at a hydroxyl, and took 0.3 to 1.0 eV from a metal with trapped electrons, 0.2 ± 0.1 from a hydride's metal and 0.1 ± 0.2 from an O beside a vacancy. Beside a charged defect that was alone, with no free carriers, the shifts would be roughly 0.2 eV higher for each positive charge and lower for each negative one, which can be 100% of them, and that isn't added. The few drawn atoms leave the zero of the shifts with a hole unsure by about 0.04 eV, or 8% of a shift of 0.5 eV. In five defects' cells, a cutoff of 600 eV or four k-points moved r²SCAN's shifts by at most 0.01 eV, or 2% of their mean size. Between gases, such shifts were within about 5% of those of PySCF with all electrons, though each metal had only two or three gases. No larger cell was tried, and no second code has repeated a film.", "lab_check": "Against hydroxyls' measured O 1s shifts in eight crystalline hydroxides and oxyhydroxides, r²SCAN's were 14% (0.16 eV) off on average, mostly too small, which passes our bar of 25%. LAK's and HSE06's were 12% off. In amorphous InGaZnO₄, ZnGa₂O₄ and ZnAl₂O₄, seven separations of O 1s from a metal's line, less the same in that metal's own oxide, were 92% (0.23 eV) off in r²SCAN, which misses that bar, though the sources themselves scatter by 0.1 to 0.3 eV. The shifts of metal–metal bonds in GaSe and InSe had the right sign and were 33% too small, but are too few for a test. No shift at a vacancy or a hydride was checked.", "series": "XPS shifts: oxygen vacancies in amorphous In–Ga oxide (In:Ga = 1:5)", "cell": {"name": "cell 8, site 131", "atoms_with_no_defect": "In12 Ga60 O108", "side_Å": 12.98, "film's_density_g/cm³": 5.5}, "charge": "0", "metals_about_the_vacant_site_in_the_perfect_film": "Ga3", "atoms_within_4_Å_of_the_defect_or_described_below,_by_their_numbers_in_this_cell,_xyz_in_Å": "the vacant site: 0.00 0.00 0.00; Ga 48: 0.70 1.27 0.14; Ga 55: 0.03 -0.56 -1.40; O 98: -2.23 -0.45 0.79; O 170: 1.10 1.29 1.98; O 117: 0.84 -2.33 -1.14; O 100: -1.62 -1.35 -1.95; O 96: -0.40 2.86 0.28; O 145: 1.95 2.02 -0.94; O 73: 2.07 -1.98 1.34; O 142: 0.91 -0.30 -3.08; Ga 68: -3.06 -1.16 -0.80; O 85: -1.91 1.97 -2.05; Ga 12: 2.60 -2.52 -0.51; Ga 37: -2.98 0.70 2.04; In 10: -2.22 -2.33 1.85; O 87: -0.60 -3.58 0.91; Ga 50: -0.36 -3.69 -0.93; Ga 42: 0.82 -3.14 2.06; Ga 40: -1.08 3.47 -1.34; O 165: 3.41 -1.17 -1.55", "about_this_form": ["The film doesn't go back once this defect is undone, so its changes include a lasting rearrangement."], "atoms": [{"line": "O 1s of atom 145", "is": "the most changed O within 4 Å", "neighbours_(and_how_many_O_each_metal_has)": "Ga at 1.77 Å (4 O), Ga at 1.82 Å (3 O)", "from_the_defect_Å": 2.96, "in_the_perfect_film": "Ga at 1.81 Å (4 O), Ga at 1.82 Å (4 O)", "moved_from_there_Å": 0.82, "initial-state_shift_in_r²SCAN_eV": -1.29, "of_which_the_change_from_the_perfect_film_eV": -1.1, "shift_with_the_hole_eV": {"r²SCAN": -1.4, "LAK": -1.39, "HSE06": -1.47}}, {"line": "Ga 2p of atom 55", "is": "a metal with a share of the trapped electrons", "neighbours": "O at 1.91, 1.92 and 1.96 Å; nearest metal Ga at 2.48 Å", "from_the_defect_Å": 1.51, "in_the_perfect_film": "O at 1.86, 1.87, 1.91 and 1.92 Å; nearest metal Ga at 2.93 Å", "moved_from_there_Å": 0.86, "s_electrons_gained_in_r²SCAN": 0.16, "initial-state_shift_in_r²SCAN_eV": -0.09, "of_which_the_change_from_the_perfect_film_eV": -0.46, "shift_with_the_hole_eV": {"r²SCAN": -0.44, "LAK": -0.47, "HSE06": -0.48}}, {"line": "Ga 2p of atom 48", "is": "a metal with a share of the trapped electrons", "neighbours": "O at 1.82, 1.88 and 1.94 Å; nearest metal Ga at 2.48 Å", "from_the_defect_Å": 1.45, "in_the_perfect_film": "O at 1.79, 1.82, 1.85 and 1.87 Å; nearest metal Ga at 2.93 Å", "moved_from_there_Å": 0.44, "s_electrons_gained_in_r²SCAN": 0.05, "initial-state_shift_in_r²SCAN_eV": -0.54, "of_which_the_change_from_the_perfect_film_eV": -0.57, "shift_with_the_hole_eV": {"r²SCAN": -0.9, "LAK": -0.97, "HSE06": -0.94}}], "other_atoms_within_4_Å": {"columns": "the atom (and its neighbours), its distance from the defect in Å, its initial-state shift in r²SCAN, and the change in that from the perfect film, in eV", "rows": ["O 98 (InGa2) 2.40 0.16 0.21", "O 170 (InGa2) 2.60 -0.47 -0.46", "O 117 (Ga3) 2.73 0.14 -0.37", "O 100 (Ga3) 2.87 0.03 -0.12", "O 96 (Ga3) 2.90 -0.02 -0.39", "O 73 (Ga3) 3.16 0.62 0.53", "O 142 (Ga3) 3.23 0.06 -0.24", "Ga 68 (5 O) 3.37 0.06 -0.15", "O 85 (In2Ga, was InGa2) 3.42 -0.33 -0.77", "Ga 12 (5 O) 3.66 0.32 0.08", "Ga 37 (4 O) 3.68 0.20 -0.05", "In 10 (6 O, was 5 O) 3.71 0.11 -0.07", "O 87 (InGa2) 3.74 0.34 0.74", "Ga 50 (4 O) 3.82 0.30 0.05", "Ga 42 (4 O) 3.84 0.64 0.55", "Ga 40 (4 O) 3.88 -0.22 -0.31", "O 165 (InGa2) 3.92 0.28 0.07"]}, "initial-state_shifts_in_r²SCAN_of_the_cell's_107_O": {"mean_change_from_the_perfect_film_of_the_11_within_4_Å_eV": -0.17, "greatest_eV": {"here": 0.84, "at_the_same_sites_in_the_perfect_film": 0.89}, "number_over_+0.8_eV": {"here": 1, "at_the_same_sites_in_the_perfect_film": 1}}, "mean_seconds_for_one_hole_on_16_vCPUs,_with_the_last_two_starting_from_r²SCAN's_orbitals": {"the start in PBEsol": 276, "r²SCAN": 430, "LAK": 476, "HSE06": 3184}, "run_times": ["r²SCAN ground state, with core levels and field gradients, in VASP, 2 runs (179 to 180 atoms): 735 to 759 s each on 16 vCPUs (AMD EPYC, Intel Xeon).", "single points with a core hole in r²SCAN, then LAK, then HSE06, in VASP, 3 runs (179 atoms): 3,630 to 5,215 s each on 16 vCPUs (AMD EPYC, Intel Xeon).", "LAK ground state, with core levels and field gradients, in VASP (179 atoms): 704 s on 16 vCPUs (Intel Xeon).", "HSE06 ground state, with core levels and field gradients, in VASP (179 atoms): 3,219 s on 16 vCPUs (Intel Xeon)."]}